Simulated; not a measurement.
{"formula": "ZnGa2Te4", "space_group": "I-4", "property": "infrared spectrum", "method": {"name": "r²SCAN+rVV10, from the harmonic vibrations at Γ and the Born charges, with the response to a field in r²SCAN", "program": "dft", "known_error": "In our tests of r²SCAN on 200 measured infrared and Raman lines of 41 crystals, half of the frequencies were within 1.6% and nine in ten within 7%, soft ones worst, but no intensity was compared with a measurement."}, "notes": ["By symmetry, the optical modes are 3A, seen in Raman spectra alone; and 5B + 5E, seen in both Raman and infrared spectra.", "Only a few kinds of bond are examined in naming a mode's motion, so it may also stretch others.", "The lines are at their harmonic, transverse frequencies. Stability away from Γ wasn't calculated. Intensities are areas, averaged over directions and for a mole of the formula as it's written. A relative one has the largest as 100, and is null where symmetry forbids the line. Brackets give the direction of the field that is absorbed. Only the main shares of the kinetic energy are given.", "The values leave out spin–orbit coupling.", "The remaining notes are on the crystal's structure and ground state.", "The gap in r²SCAN+rVV10 is typically 20 to 30% too narrow, by our tests.", "With spin–orbit coupling a gap in r²SCAN+rVV10 is usually too narrow, so it needn't be nearer the real one than the gap without."], "caution": "Some of these results are doubtful; see the notes after them.", "structure": {"cell": {"a": 5.971, "c": 11.811}, "sites": [["Zn", "2a", 0, 0, 0], ["Ga", "2b", 0, 0, 0.5], ["Ga", "2c", 0, 0.5, 0.25], ["Te", "8g", 0.2327, 0.2645, 0.6335]], "relaxed_in": "r²SCAN+rVV10", "starting_structure": "a calculated one from the Materials Project"}, "values": {"infrared_active_lines": 10, "strongest_line_cm-1": 197, "its_intensity_km_per_mol": 275, "total_intensity_km_per_mol": 1058, "highest_polar_longitudinal_frequency_cm-1": 226, "lines": [{"frequency_cm-1": 61, "symmetry": "E (⊥ c)", "relative_intensity": 2, "raman_active": true, "kinetic_energy": "Te 70%, Ga 16%"}, {"frequency_cm-1": 76, "symmetry": "B (∥ c)", "relative_intensity": 0, "raman_active": true, "kinetic_energy": "Te 51%, Zn 28%, Ga 21%"}, {"frequency_cm-1": 79, "symmetry": "E (⊥ c)", "relative_intensity": 0, "raman_active": true, "kinetic_energy": "Te 67%, Ga 24%"}, {"frequency_cm-1": 97, "symmetry": "B (∥ c)", "relative_intensity": 7, "raman_active": true, "kinetic_energy": "Te 75%, Ga 24%"}, {"frequency_cm-1": 107, "symmetry": "A", "relative_intensity": null, "raman_active": true, "kinetic_energy": "Te 100%"}, {"frequency_cm-1": 133, "symmetry": "A", "relative_intensity": null, "raman_active": true, "kinetic_energy": "Te 100%"}, {"frequency_cm-1": 145, "symmetry": "A", "relative_intensity": null, "raman_active": true, "kinetic_energy": "Te 100%"}, {"frequency_cm-1": 166, "symmetry": "E (⊥ c)", "relative_intensity": 62, "raman_active": true, "kinetic_energy": "Zn 67%, Te 33%", "motion": "stretches Zn–Te"}, {"frequency_cm-1": 183, "symmetry": "B (∥ c)", "relative_intensity": 83, "raman_active": true, "kinetic_energy": "Te 44%, Zn 29%, Ga 27%", "motion": "stretches Zn–Te and Ga–Te"}, {"frequency_cm-1": 187, "symmetry": "B (∥ c)", "relative_intensity": 8, "raman_active": true, "kinetic_energy": "Te 36%, Ga 35%, Zn 29%", "motion": "stretches Ga–Te and Zn–Te"}, {"frequency_cm-1": 197, "symmetry": "E (⊥ c)", "relative_intensity": 100, "raman_active": true, "kinetic_energy": "Ga 65%, Te 35%", "motion": "stretches Ga–Te"}, {"frequency_cm-1": 209, "symmetry": "E (⊥ c)", "relative_intensity": 90, "raman_active": true, "kinetic_energy": "Ga 75%, Te 24%", "motion": "stretches Ga–Te"}, {"frequency_cm-1": 217, "symmetry": "B (∥ c)", "relative_intensity": 33, "raman_active": true, "kinetic_energy": "Ga 73%, Te 23%", "motion": "stretches Ga–Te"}]}, "ground_state": {"method": "r²SCAN+rVV10", "program": "dft", "energy_above_hull_meV_per_atom": 0, "magnetic_order": "none"}, "notes_on_the_results": {"notes": ["The second strongest line, at 209 cm⁻¹, is 90% as strong as the strongest, so a small error could make them change places.", "The Born charges, as means over directions and each element's atoms, are 2.04 for Zn, 2.53 for Ga and −1.77 for Te. A line's dipole needn't follow from the mean Born charges, since their principal values run from −2.25 to −0.95 for Te."]}, "run_times": {"this_property": ["r²SCAN+rVV10 finite-difference Γ-point phonons with their ground state (7 atoms, 75 k-points): 44 s on 16 vCPUs (AMD EPYC).", "r²SCAN DFPT permittivity and Born charges with their ground state (7 atoms, 75 k-points, 7×7×7 k-mesh for the density and further k-points of its own for the field's response): 2.4 min on 4 vCPUs (Intel Xeon 6975P-C).", "Together these used 21 vCPU-minutes."]}}